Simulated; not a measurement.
{"formula": "SbNS2F6", "space_group": "C2/m", "property": "electric field gradients and quadrupole couplings", "method": {"name": "r²SCAN+rVV10", "program": "dft", "known_error": "In our tests on 74 crystals, 83 quadrupole couplings of various elements lay typically 10% from the measured ones, and within 25% four times in five, though small ones can be far off."}, "notes": ["The gradients are for atoms at rest. Vzz is the tensor's principal value of largest size. A coupling is the size of eQVzz/h, for the isotope's tabulated quadrupole moment Q (Stone, IAEA, INDC(NDS)-0833, 2021). A site's number counts its element's sites in the structure's order.", "Spin–orbit coupling is left out, which can move the gradients at and beside Sb. In our tests it moved some heavy elements' by next to nothing, and Bi's in Bi₂Se₃ by over half.", "The remaining notes are on the crystal's structure and ground state.", "In a crystal of molecules, the gap in r²SCAN+rVV10 was typically 35 to 45% narrower than by G₀W₀ in our tests."], "values": {"sites": {"Sb": {"Vzz_1e21_V_per_m2": -1.03, "asymmetry": 0.53, "Vzz_axis": "towards a neighbouring F", "isotope": "121Sb", "quadrupole_coupling_size_MHz": 13.5, "highest_NQR_line_MHz": 3.87}, "N": {"Vzz_1e21_V_per_m2": -0.61, "asymmetry": 0.14, "isotope": "14N", "quadrupole_coupling_size_MHz": 0.3, "highest_NQR_line_MHz": 0.235}, "S": {"Vzz_1e21_V_per_m2": 15.4, "asymmetry": 0.0, "isotope": "33S", "quadrupole_coupling_size_MHz": 25.9, "highest_NQR_line_MHz": 12.9}, "F1": {"Vzz_1e21_V_per_m2": 15.6, "asymmetry": 0.07}, "F2": {"Vzz_1e21_V_per_m2": 14.7, "asymmetry": 0.09}}}, "structure": {"cell": {"a": 9.552, "b": 6.408, "c": 5.233, "beta": 90.51}, "sites": [["Sb", "2a", 0, 0, 0], ["N", "2d", 0, 0.5, 0.5], ["S", "4i", 0.3604, 0, 0.3705], ["F", "4i", 0.1092, 0, 0.7], ["F", "8j", 0.1181, 0.2087, 0.142]], "relaxed_in": "r²SCAN+rVV10", "starting_structure": "a calculated one from the Materials Project"}, "ground_state": {"method": "r²SCAN+rVV10", "program": "dft", "energy_above_hull_meV_per_atom": 68, "magnetic_order": "none"}, "notes_on_the_results": {"notes": ["By Löwdin's projections, Sb's p orbital along the axis of Vzz holds 0.49 electrons, and the two across it 0.49 each on average. These counts move charge from anions to cations, so they compare only between sites with like neighbours, and to about 0.03 electron. In our tests an imbalance of under 0.2 electron followed the gradient poorly."]}, "run_times": {"this_property": ["r²SCAN+rVV10 single point with electric field gradients (10 atoms, 240 k-points): 19 s on 4 vCPUs (Intel Xeon).", "r²SCAN+rVV10 single point (10 atoms, 240 k-points): 26 s on 4 vCPUs (Intel Xeon).", "Together these used 3.0 vCPU-minutes."]}}